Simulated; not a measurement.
{"formula": "(NH4)2Mn(H2P2O7)2·2H2O", "space_group": "P-1", "property": "electric field gradients and quadrupole couplings", "method": {"name": "r²SCAN+U+rVV10 (U = 1.7 eV on Mn)", "program": "dft", "known_error": "In our tests on 74 crystals, none a known magnet or with a U, 83 quadrupole couplings lay typically 10% from the measured ones, but small ones can be far off, and in four salts with nearly degenerate d orbitals Fe's Mössbauer splittings were mostly 1.6 to 3 times too large."}, "notes": ["The gradients are for atoms at rest. Vzz is the tensor's principal value of largest size. A coupling is the size of eQVzz/h, for the isotope's tabulated quadrupole moment Q (Stone, IAEA, INDC(NDS)-0833, 2021). A site's number counts its element's sites in the structure's order.", "The gradients are those of the magnetic state, whose order, uneven filling of the orbitals or slight distortion can give a site a gradient or an asymmetry that the structure's symmetry forbids. Where it makes a site's atoms differ, the largest is given. An NQR line leaves out the hyperfine field of that order, which would split it.", "Our tests had no ²H, and no ¹⁴N in a molecule. Where water or a CH₃, NH₃ or NH₄ group turns, a measured coupling is an average, and can be far smaller.", "The remaining notes are on the crystal's structure and ground state.", "In our tests on oxides of divalent Mn or Ni, the gap in r²SCAN with a U was mostly too narrow, by up to 1.8 eV.", "r²SCAN+U+rVV10 can choose the wrong magnetic order, or give one to a crystal that really has none."], "caution": "Some of these results are doubtful; see the notes after them.", "structure": {"cell": {"a": 6.946, "b": 7.309, "c": 7.82, "alpha": 78.63, "beta": 69.38, "gamma": 87.04}, "sites": [["N", "2i", 0.4175, 0.7835, 0.1973], ["H", "2i", 0.1099, 0.2162, 0.6482], ["H", "2i", 0.1233, 0.3464, 0.785], ["H", "2i", 0.2487, 0.4723, 0.035], ["H", "2i", 0.3229, 0.8933, 0.1794], ["H", "2i", 0.3521, 0.6617, 0.1949], ["H", "2i", 0.4373, 0.7727, 0.3236], ["H", "2i", 0.4119, 0.2203, 0.4365], ["H", "2i", 0.4421, 0.1931, 0.9083], ["Mn", "1a", 0, 0, 0], ["P", "2i", 0.153, 0.2346, 0.267], ["P", "2i", 0.267, 0.7096, 0.7359], ["O", "2i", 0.0498, 0.2398, 0.7754], ["O", "2i", 0.0893, 0.7355, 0.645], ["O", "2i", 0.1936, 0.1127, 0.1229], ["O", "2i", 0.2187, 0.1599, 0.4301], ["O", "2i", 0.2439, 0.5123, 0.8459], ["O", "2i", 0.2553, 0.4312, 0.1678], ["O", "2i", 0.2631, 0.8608, 0.8413], ["O", "2i", 0.4579, 0.7302, 0.5517]], "relaxed_in": "r²SCAN+U+rVV10 (U = 1.7 eV on Mn)", "starting_structure": "a measured one from the Crystallography Open Database"}, "values": {"sites": {"N": {"Vzz_1e21_V_per_m2": 0.42, "asymmetry": 0.92, "isotope": "14N", "quadrupole_coupling_size_MHz": 0.21, "highest_NQR_line_MHz": 0.206}, "H1": {"Vzz_1e21_V_per_m2": 3.4, "asymmetry": 0.12, "isotope": "2H", "quadrupole_coupling_size_MHz": 0.235, "highest_NQR_line_MHz": 0.183}, "H2": {"Vzz_1e21_V_per_m2": 3.32, "asymmetry": 0.12, "isotope": "2H", "quadrupole_coupling_size_MHz": 0.23, "highest_NQR_line_MHz": 0.179}, "H3": {"Vzz_1e21_V_per_m2": 1.74, "asymmetry": 0.21, "isotope": "2H", "quadrupole_coupling_size_MHz": 0.121, "highest_NQR_line_MHz": 0.097}, "H4": {"Vzz_1e21_V_per_m2": 2.78, "asymmetry": 0.01, "isotope": "2H", "quadrupole_coupling_size_MHz": 0.192, "highest_NQR_line_MHz": 0.145}, "H5": {"Vzz_1e21_V_per_m2": 2.97, "asymmetry": 0.02, "isotope": "2H", "quadrupole_coupling_size_MHz": 0.205, "highest_NQR_line_MHz": 0.155}, "H6": {"Vzz_1e21_V_per_m2": 2.75, "asymmetry": 0.02, "isotope": "2H", "quadrupole_coupling_size_MHz": 0.19, "highest_NQR_line_MHz": 0.144}, "H7": {"Vzz_1e21_V_per_m2": 1.93, "asymmetry": 0.2, "isotope": "2H", "quadrupole_coupling_size_MHz": 0.133, "highest_NQR_line_MHz": 0.107}, "H8": {"Vzz_1e21_V_per_m2": 2.92, "asymmetry": 0.01, "isotope": "2H", "quadrupole_coupling_size_MHz": 0.202, "highest_NQR_line_MHz": 0.152}, "Mn": {"Vzz_1e21_V_per_m2": 2.19, "asymmetry": 0.4, "Vzz_axis": "at 82° to its shortest bond (to O)", "isotope": "55Mn", "quadrupole_coupling_size_MHz": 17.5, "highest_NQR_line_MHz": 5.09}, "P1": {"Vzz_1e21_V_per_m2": -5.0, "asymmetry": 0.99}, "P2": {"Vzz_1e21_V_per_m2": 5.59, "asymmetry": 0.83}, "O1": {"Vzz_1e21_V_per_m2": -12.9, "asymmetry": 0.79, "isotope": "17O", "quadrupole_coupling_size_MHz": 8.02, "highest_NQR_line_MHz": 2.19}, "O2": {"Vzz_1e21_V_per_m2": 13.0, "asymmetry": 0.5, "isotope": "17O", "quadrupole_coupling_size_MHz": 8.05, "highest_NQR_line_MHz": 2.31}, "O3": {"Vzz_1e21_V_per_m2": 8.3, "asymmetry": 0.2, "isotope": "17O", "quadrupole_coupling_size_MHz": 5.14, "highest_NQR_line_MHz": 1.53}, "O4": {"Vzz_1e21_V_per_m2": 8.46, "asymmetry": 0.17, "isotope": "17O", "quadrupole_coupling_size_MHz": 5.24, "highest_NQR_line_MHz": 1.56}, "O5": {"Vzz_1e21_V_per_m2": 8.23, "asymmetry": 0.37, "isotope": "17O", "quadrupole_coupling_size_MHz": 5.1, "highest_NQR_line_MHz": 1.49}, "O6": {"Vzz_1e21_V_per_m2": 10.6, "asymmetry": 0.84, "isotope": "17O", "quadrupole_coupling_size_MHz": 6.56, "highest_NQR_line_MHz": 1.78}, "O7": {"Vzz_1e21_V_per_m2": 8.25, "asymmetry": 0.49, "isotope": "17O", "quadrupole_coupling_size_MHz": 5.11, "highest_NQR_line_MHz": 1.47}, "O8": {"Vzz_1e21_V_per_m2": 10.7, "asymmetry": 0.98, "isotope": "17O", "quadrupole_coupling_size_MHz": 6.6, "highest_NQR_line_MHz": 1.75}}}, "ground_state": {"method": "r²SCAN+U+rVV10", "program": "dft", "energy_above_hull_meV_per_atom": 5, "magnetic_order": "ferromagnetic", "kind_of_order_is_decided_in_this_method": false}, "notes_on_the_results": {"notes": ["By Löwdin's projections, Mn's d orbitals hold 5.20 electrons, and dxy + dx²−y² − (dxz + dyz)/2 − dz² is +0.02, with z along the axis of Vzz. These counts move charge from anions to cations, so they compare only between sites with like neighbours, and to about 0.03 electron. A positive imbalance makes Vzz more positive, but uneven p orbitals, which aren't counted, often outweigh it.", "Where the asymmetry is near 1, Vzz's sign and axis say little.", "The remaining notes are on the crystal's structure and ground state.", "Its volume ends 5% smaller than in the measured structure from which it began. The calculation leaves out thermal and zero-point expansion.", "The magnetic order is undecided, since the lowest states are too close to rank with confidence.", "The gap depends on the order: in r²SCAN+U+rVV10 and on the same k-points, another state, with opposed spins and no net moment, has a gap that is 0.08 eV wider."]}, "run_times": {"this_property": ["r²SCAN+U+rVV10 single point with electric field gradients (39 atoms, 120 k-points, spin-polarised): 31 s on 16 vCPUs (AMD EPYC).", "r²SCAN+U+rVV10 single point (39 atoms, 120 k-points, spin-polarised): 80 s on 16 vCPUs (Intel Xeon).", "Together these used 30 vCPU-minutes."]}}